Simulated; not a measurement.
{"formula": "HfNF", "space_group": "Pmmn", "property": "orbital make-up of the electronic states", "method": {"name": "r²SCAN+rVV10, with Löwdin's projections of the states", "program": "our DFT code", "known_error": "In our tests on 61 crystals, our DFT code and VASP agreed within 0.05 eV on a centre and 1 point on a share nine times in ten, but another choice of orbitals often changes a share by 10 to 60% of itself, and typically moves a centre by 0.1 eV, or by 0.3 for an early metal's d and 0.7 for a metal's p."}, "notes": ["Our DFT code projects the states on free atoms' orbitals, made orthogonal by Löwdin's method, and our own script averages over energy, so counts and shares are approximate.", "A shell's centre is the mean energy of the middle 80% of its filled states, over all its element's atoms, and its marks are the means around their 10% and 90% points. Its count includes its share of the bonds, so a formally empty shell has one too.", "What a shell has below the lowest energy that is counted, as in the 2s bands of N, O and F, is left out, so its count can be short.", "Energies are from the valence-band top, and states are counted down to −12 eV. A shell may have gaps between its marks, so its centre is a mean and needn't be a level. Weight in a distant band can pull a mark far out, and the centre too.", "The shares of the highest filled and the lowest empty state are means over any states that are degenerate with them. Those within 0.3 eV can differ, since a flatter band nearby can outweigh that state.", "The rest of the states lies in shells that aren't named, such as most elements' outer s, or in no orbital, as between the atoms. Most metals' empty p shells aren't projected on, so their neighbours' counts and shares take in part of that weight.", "These states are calculated without spin–orbit coupling, which would split Hf 5d.", "The remaining notes are on the crystal's structure and ground state.", "The gap in r²SCAN+rVV10 is typically 20 to 30% too narrow, by our tests."], "values": {"filled_shells": {"Hf 5d": {"electrons_per_atom": 1.8, "centre_eV": -4.3, "lower_mark_eV": -6.9, "upper_mark_eV": -2.1}, "N 2p": {"electrons_per_atom": 4.2, "centre_eV": -2.99, "lower_mark_eV": -5.1, "upper_mark_eV": -1.3}, "F 2p": {"electrons_per_atom": 5.6, "centre_eV": -6.25, "lower_mark_eV": -7.0, "upper_mark_eV": -4.6}}, "shares_within_0.3_eV_of_the_valence_band_top_percent": {"N 2p": 88, "Hf 5d": 7, "the rest": 4}, "shares_within_0.3_eV_of_the_conduction_band_bottom_percent": {"Hf 5d": 91, "N 2p": 6, "F 2p": 1, "the rest": 2}, "shares_of_the_highest_filled_state_percent": {"N 2p": 91, "Hf 5d": 5, "the rest": 3}, "shares_of_the_lowest_empty_state_percent": {"Hf 5d": 99, "the rest": 1}}, "structure": {"origin_choice": 2, "cell": {"a": 3.335, "b": 4.088, "c": 5.667}, "sites": [["Hf", "2a", 0.25, 0.25, 0.1631], ["N", "2b", 0.25, 0.75, 0.0693], ["F", "2b", 0.25, 0.75, 0.588]], "relaxed_in": "r²SCAN+rVV10", "starting_structure": "a calculated one from the Alexandria database"}, "ground_state": {"method": "r²SCAN+rVV10", "program": "our DFT code", "energy_above_hull_meV_per_atom": 85, "magnetic_order": "none"}, "notes_on_the_results": {"notes": ["The remaining notes are on the crystal's structure and ground state.", "The crystal lies 85 meV per atom above another structure of this formula, one built by analogy with a form of ZrNF, in space group P2_1/c."]}, "run_times": {"this_property": ["Our DFT code, r²SCAN+rVV10 single point with density of states (6 atoms, 240 k-points, 2,380-point k-mesh for the density of states): 9 s on 16 vCPUs (AMD EPYC)."]}}